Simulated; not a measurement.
{"formula": "C30H38N6O4", "space_group": "P-1", "property": "Bader charges", "method": {"name": "r²SCAN+rVV10, with Bader's analysis of the density", "program": "our DFT code", "known_error": "In our tests on over 100 crystals, our DFT code's and VASP's mean charges of an element differed by 0.01 e in the median, and by about 0.3 e at most, in perchlorates, where our DFT code's match a calculation with all the electrons."}, "notes": ["Sites are numbered by element in the order of the structure's list, and are given only where an element's atoms differ by 0.05 e or more.", "A Bader charge is not an oxidation state: in a salt it's usually smaller, and in an alloy it also counts how the atoms share the space.", "Our own script averages the atoms' charges, and gives any maximum of the density on a bond between two like atoms of a non-metal or metalloid to those atoms.", "The remaining notes are on the crystal's structure and ground state.", "In a crystal of molecules, the gap in r²SCAN+rVV10 was typically 35 to 45% narrower than by G₀W₀ in our tests."], "structure": {"cell": {"a": 5.171, "b": 7.615, "c": 18.073, "alpha": 84.64, "beta": 80.13, "gamma": 71.51}, "sites": [["C", "2i", 0.0369, 0.2159, 0.0579], ["C", "2i", 0.0456, 1.0168, 0.346], ["C", "2i", 0.0671, 0.0663, 0.4824], ["C", "2i", 0.1782, 0.1746, 0.1276], ["C", "2i", 0.2312, 0.6247, 0.9332], ["C", "2i", 0.2485, 0.8321, 0.3241], ["C", "2i", 0.2537, 0.2279, 0.3939], ["C", "2i", 0.2784, 0.2721, 0.4636], ["C", "2i", 0.3401, 0.4205, 0.6669], ["C", "2i", 0.3654, 0.5923, 0.2438], ["C", "2i", 0.3663, 0.5801, 0.004], ["C", "2i", 0.3819, 0.0095, 0.8212], ["C", "2i", 0.3985, 0.501, 0.7253], ["C", "2i", 0.4448, 1.0152, 0.1173], ["C", "2i", 0.4812, 0.7484, 0.3581], ["H", "2i", -0.0421, 0.8873, 0.7029], ["H", "2i", 0.0037, 0.9093, 0.9558], ["H", "2i", 0.0383, 0.1419, 0.1756], ["H", "2i", 0.0498, 0.1727, 0.7858], ["H", "2i", 0.1774, 0.2477, 0.0096], ["H", "2i", 0.1601, -0.0029, 0.6381], ["H", "2i", 0.1924, 0.5008, 0.9171], ["H", "2i", 0.1569, 0.4869, 0.6409], ["H", "2i", 0.2202, 0.2986, 0.1417], ["H", "2i", 0.2206, 0.5494, 0.0511], ["H", "2i", 0.268, 0.6331, 0.7468], ["H", "2i", 0.3222, 0.2715, 0.3376], ["H", "2i", 0.3098, 0.5358, 0.1979], ["H", "2i", 0.374, 0.6592, 0.8862], ["H", "2i", 0.4049, 0.8839, 0.113], ["H", "2i", 0.3715, 0.3712, 0.477], ["H", "2i", 0.4069, 0.704, 0.0192], ["H", "2i", 0.4254, -0.0344, 0.9357], ["H", "2i", 0.4736, 0.1849, 0.5974], ["O", "2i", 0.1648, 0.1595, 0.8283], ["O", "2i", 0.433, 0.9009, 0.7712], ["N", "2i", 0.1157, 0.0985, 0.406], ["N", "2i", 0.1623, 0.1719, 0.5182], ["N", "2i", 0.1926, 0.7552, 0.2675]], "relaxed_in": "r²SCAN+rVV10", "starting_structure": "a measured one from the Crystallography Open Database"}, "values": {"mean_charges_e": {"C": 0.34, "H": 0.07, "O": -1.25, "N": -1.3}, "charges_of_unlike_sites_e": {"C1": 0.03, "C2": 0.38, "C3": 1.04, "C4": 0.04, "C5": 0.02, "C6": 0.56, "C7": 0.34, "C8": 0.47, "C9": -0.04, "C10": 0.53, "C11": 0.03, "C12": 1.67, "C13": -0.02, "C14": 0.0, "C15": -0.02, "H1": 0.07, "H2": -0.02, "H3": 0.0, "H4": 0.63, "H5": -0.01, "H6": 0.12, "H7": -0.01, "H8": 0.08, "H9": 0.0, "H10": -0.01, "H11": 0.08, "H12": 0.13, "H13": 0.06, "H14": -0.01, "H15": 0.04, "H16": 0.07, "H17": -0.02, "H18": 0.03, "H19": 0.11, "N1": -1.32, "N2": -1.24, "N3": -1.34}, "mean_basin_volumes_Å3": {"C": 9.1, "H": 6.1, "O": 17.5, "N": 13.9}}, "ground_state": {"method": "r²SCAN+rVV10", "program": "our DFT code", "energy_above_hull_meV_per_atom": 148, "magnetic_order": "none"}, "notes_on_the_results": {"notes": ["The remaining notes are on the crystal's structure and ground state.", "Its volume ends 8% smaller than in the measured structure from which it began. The calculation leaves out thermal and zero-point expansion."]}, "run_times": {"this_property": ["Our DFT code, r²SCAN+rVV10 single point with Bader charges (78 atoms, 70 k-points): 64 s on 16 vCPUs (Intel Xeon)."]}}